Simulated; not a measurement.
{"formula": "Cu2Ag8In", "space_group": "C2/m", "property": "relaxed structure and formation energy", "method": {"name": "r²SCAN", "program": "dft", "known_error": "On alloys and other crystals with few anions or none in our tests, it missed measured formation enthalpies by 0.05 eV per atom and volumes by 1.5% on average. Its competing phases and elements may have used any of our builds. Put on one zero, their energies agreed within 0.13 meV per atom in nine of ten, but about one magnetic run in fifty ended in another state."}, "notes": ["A learned potential took the relaxation's first steps, and DFT finished it. No distortion of lower symmetry was looked for, except any that an order of spins or orbitals brings, so the crystal may be unstable against one.", "The hull is built from a list of measured and predicted phases of these elements, in the same method. Most of those were relaxed by a learned potential and then loosely by DFT, which in a few left the potential's cell as it was.", "In our tests the cohesive energies of 22 transition metals missed by 0.4 eV per atom on average, and a compound carries its elements' errors in proportion.", "The states at the Fermi level are averaged over about 0.1 eV.", "A label such as Ag1 counts that element's sites, in the structure's order.", "The formation energy is relative to fcc Cu, fcc Ag and tetragonal In.", "Our list of phases has no other structure of this formula, so none was compared."], "values": {"formation_energy_eV_per_atom": 0.046, "energy_above_hull_meV_per_atom": 69, "cohesive_energy_eV_per_atom": 2.97, "band_gap_eV": 0.0, "states_at_fermi_level_per_eV_per_atom": 0.27, "unenhanced_sommerfeld_coefficient_mJ_per_K2_per_mol_of_atoms": 0.63, "density_g_per_cm3": 10.0, "volume_Å3_per_atom": 16.67, "magnetic_order": "none", "dimensions_of_bonding": 3, "is_polar": false, "nearest_neighbours_Å": {"Cu–Ag": 2.68, "Ag–Ag": 2.79, "Ag–In": 2.86}, "neighbours": {"Cu": "10 Ag at 2.68 to 2.93 Å and 2 Cu at 2.87 Å [cuboctahedron]", "Ag1": "3 Cu (1 at 2.74 and 2 at 2.76 Å), 8 Ag at 2.83 to 3.06 Å and 1 In at 2.95 Å [cuboctahedron]", "Ag2": "8 Ag at 2.79 to 2.92 Å, 3 Cu (1 at 2.81 and 2 at 2.93 Å) and 1 In at 2.86 Å [cuboctahedron]", "Ag3": "3 Cu (1 at 2.68 and 2 at 2.74 Å), 7 Ag at 2.80 to 3.03 Å and 2 In at 2.97 Å [cuboctahedron]", "Ag4": "1 Cu at 2.80 Å, 9 Ag at 2.85 to 3.03 Å and 2 In at 2.93 Å [cuboctahedron]", "In": "12 Ag at 2.86 to 2.97 Å [cuboctahedron]"}, "shortest_distances_of_other_pairs_Å": {"Cu–In": 3.98}, "lowest_mixture_of_other_formulas": [{"formula": "Ag7In", "space_group": "Fm-3m", "share_of_atoms": 0.727, "formation_energy_eV_per_atom": -0.032, "structure_is_from": "Alexandria"}, {"formula": "Cu", "share_of_atoms": 0.182}, {"formula": "Ag", "share_of_atoms": 0.091}], "energy_above_that_mixture_meV_per_atom": 69}, "structure": {"cell": {"a": 14.48, "b": 4.091, "c": 6.457, "beta": 106.5}, "sites": [["Cu", "4i", 0.2723, 0, 0.3661], ["Ag", "4i", 0.1004, 0, 0.4664], ["Ag", "4i", 0.1844, 0, 0.9186], ["Ag", "4i", 0.3542, 0, 0.7937], ["Ag", "4i", 0.4504, 0, 0.2755], ["In", "2a", 0, 0, 0]], "relaxed_in": "r²SCAN", "before_relaxation": {"source": "a calculated one from the Alexandria database", "space_group": "C2/m", "cell": {"a": 14.572, "b": 4.157, "c": 6.62, "beta": 107.64}, "sites": [["Cu", "4i", 0.273, 0, 0.3651], ["Ag", "4i", 0.1007, 0, 0.4667], ["Ag", "4i", 0.184, 0, 0.92], ["Ag", "4i", 0.3535, 0, 0.7928], ["Ag", "4i", 0.4507, 0, 0.2759], ["In", "2a", 0, 0, 0]]}}, "notes_on_the_results": {"notes": ["No lower state came from starting with parallel spins."]}, "run_times": {"relaxation_and_ground_state": ["The learned potential PET-MAD, first guess at the structure, which DFT may not use (11 atoms): 14 s on 4 vCPUs (Intel Xeon).", "r²SCAN single point, 2 runs (11 atoms): 23 s (60 k-points, spin-polarised) and 24 s (200 k-points, light settings) on 4 vCPUs (Intel Xeon).", "r²SCAN single point, 3 runs (11 atoms): from 6 s (200 k-points, spin-polarised, light settings) to 10 s (540 k-points) on 16 vCPUs (AMD EPYC), summing to 26 s.", "r²SCAN relaxation, 2 runs (11 atoms): 14 s (225 k-points, 7 steps) and 21 s (540 k-points, 5 steps) on 16 vCPUs (AMD EPYC).", "r²SCAN single point with band energies (11 atoms, 240 k-points, bands at 366 k-points): 15 s on 16 vCPUs (AMD EPYC).", "Together these used 24 vCPU-minutes."]}}